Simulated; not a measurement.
{"formula": "Y2CuAg3", "space_group": "P4mm", "property": "electric field gradients and quadrupole couplings", "method": {"name": "r²SCAN", "program": "dft", "known_error": "In our tests on 74 crystals, 83 quadrupole couplings of various elements lay typically 10% from the measured ones, and within 25% four times in five, though small ones can be far off."}, "notes": ["The gradients are for atoms at rest. Vzz is the tensor's principal value of largest size. A coupling is the size of eQVzz/h, for the isotope's tabulated quadrupole moment Q (Stone, IAEA, INDC(NDS)-0833, 2021). A site's number counts its element's sites in the structure's order."], "caution": "Some of these results are doubtful; see the notes after them.", "structure": {"cell": {"a": 3.652, "c": 9.149}, "sites": [["Y", "1a", 0, 0, 0], ["Y", "1b", 0.5, 0.5, 0.485], ["Cu", "1a", 0, 0, 0.3247], ["Ag", "1a", 0, 0, 0.663], ["Ag", "1b", 0.5, 0.5, 0.1714], ["Ag", "1b", 0.5, 0.5, 0.8208]], "relaxed_in": "r²SCAN", "starting_structure": "a calculated one from the Open Quantum Materials Database"}, "values": {"sites": {"Y1": {"Vzz_1e21_V_per_m2": 0.82, "asymmetry": 0.0}, "Y2": {"Vzz_1e21_V_per_m2": 0.77, "asymmetry": 0.0}, "Cu": {"Vzz_1e21_V_per_m2": -0.94, "asymmetry": 0.0, "Vzz_axis": "along c (along its bonds to Ag and Y)", "isotope": "63Cu", "quadrupole_coupling_size_MHz": 4.98, "highest_NQR_line_MHz": 2.49}, "Ag1": {"Vzz_1e21_V_per_m2": -2.98, "asymmetry": 0.0}, "Ag2": {"Vzz_1e21_V_per_m2": -0.28, "asymmetry": 0.0}, "Ag3": {"Vzz_1e21_V_per_m2": -2.03, "asymmetry": 0.0}}}, "ground_state": {"method": "r²SCAN", "program": "dft", "energy_above_hull_meV_per_atom": 44, "magnetic_order": "none"}, "notes_on_the_results": {"notes": ["By Löwdin's projections, Cu's d orbitals hold 9.74 electrons, and dxy + dx²−y² − (dxz + dyz)/2 − dz² is +0.01, with z along the axis of Vzz. These counts move charge from anions to cations, so they compare only between sites with like neighbours, and to about 0.03 electron. A positive imbalance makes Vzz more positive, but uneven p orbitals, which aren't counted, often outweigh it.", "At Y1, Y2, Ag1, Ag2 and Ag3, a coarser mesh of k-points may change the gradient by up to a quarter, or by 0.04 × 10²¹ V/m² where it is small."]}, "run_times": {"this_property": ["r²SCAN single point with electric field gradients (6 atoms, 3,072 k-points): 19 s on 16 vCPUs (AMD EPYC).", "r²SCAN single point with electric field gradients (6 atoms, 1,568 k-points): 45 s on 4 vCPUs (AMD EPYC).", "r²SCAN single point (6 atoms, 726 k-points): 52 s on 4 vCPUs (AMD EPYC).", "Together these used 12 vCPU-minutes."]}}